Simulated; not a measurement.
{"formula": "KNO", "space_group": "C2/m", "property": "orbital make-up of the electronic states", "method": {"name": "r²SCAN, with Löwdin's projections of the states", "program": "our DFT code", "known_error": "In our tests on 61 crystals, our DFT code and VASP agreed within 0.05 eV on a centre and 1 point on a share nine times in ten, but another choice of orbitals often changes a share by 10 to 60% of itself, and typically moves a centre by 0.1 eV, or by 0.3 for an early metal's d and 0.7 for a metal's p."}, "notes": ["Our DFT code projects the states on free atoms' orbitals, made orthogonal by Löwdin's method, and our own script averages over energy, so counts and shares are approximate.", "A shell's centre is the mean energy of the middle 80% of its filled states, over all its element's atoms, and its marks are the means around their 10% and 90% points. Its count includes its share of the bonds, so a formally empty shell has one too.", "What a shell has below the lowest energy that is counted, as in the 2s bands of N, O and F, is left out, so its count can be short.", "Energies are from the valence-band top, and states are counted down to −12 eV, or −17 for K 3p. A shell may have gaps between its marks, so its centre is a mean and needn't be a level. Weight in a distant band can pull a mark far out, and the centre too.", "The shares of the highest filled and the lowest empty state are means over any states that are degenerate with them. Those within 0.3 eV can differ, since a flatter band nearby can outweigh that state.", "The rest of the states lies in shells that aren't named, such as most elements' outer s, or in no orbital, as between the atoms. Most metals' empty p shells aren't projected on, so their neighbours' counts and shares take in part of that weight.", "The remaining notes are on the crystal's structure and ground state.", "The gap in r²SCAN is typically 20 to 30% too narrow, by our tests."], "structure": {"cell": {"a": 12.292, "b": 3.648, "c": 4.308, "beta": 104.1}, "sites": [["K", "4i", 0.1401, 0, 0.1716], ["N", "4i", 0.4708, 0, 0.3565], ["O", "4i", 0.3595, 0, 0.3351]], "relaxed_in": "r²SCAN", "starting_structure": "a calculated one from the Alexandria database"}, "values": {"filled_shells": {"K 3p": {"electrons_per_atom": 6.0, "centre_eV": -12.94, "lower_mark_eV": -13.2, "upper_mark_eV": -12.8}, "N 2p": {"electrons_per_atom": 2.9, "centre_eV": -5.02, "lower_mark_eV": -7.4, "upper_mark_eV": -0.4}, "O 2p": {"electrons_per_atom": 4.7, "centre_eV": -3.11, "lower_mark_eV": -7.6, "upper_mark_eV": -0.3}}, "shares_within_0.3_eV_of_the_valence_band_top_percent": {"O 2p": 63, "N 2p": 30, "the rest": 7}, "shares_within_0.3_eV_of_the_conduction_band_bottom_percent": {"N 2p": 69, "O 2p": 18, "the rest": 13}, "shares_of_the_highest_filled_state_percent": {"O 2p": 49, "N 2p": 38, "the rest": 13}, "shares_of_the_lowest_empty_state_percent": {"N 2p": 66, "O 2p": 19, "the rest": 15}}, "ground_state": {"method": "r²SCAN", "program": "our DFT code", "energy_above_hull_meV_per_atom": 22, "magnetic_order": "none"}, "repeats": [{"of": "the analysis of the shells", "report": ["Our own script projected VASP's r²SCAN states of our DFT code's structure on free atoms' orbitals, made orthogonal by Löwdin's method, so counts and shares are approximate.", "Filled states per atom, of the shells that this analysis covers, with their centre, and in brackets their mean energies around the 10% and the 90% mark: K 3p, 6.0 electrons at −12.96 eV (−13.23 to −12.79); N 2p, 2.9 electrons at −5.03 eV (−7.39 to −0.41); O 2p, 4.7 electrons at −3.10 eV (−7.62 to −0.33).", "Energies are from the valence-band top, and states are counted down to −12 eV, or −17 for K 3p. A shell may have gaps between its marks, and a little weight in a distant band can pull either one far out.", "The highest energy at which K 3p holds most of the states is −12.70 eV, and the next band begins 2.90 eV above that."]}, {"of": "the analysis of the band edges", "report": ["Our own script projected VASP's r²SCAN states of our DFT code's structure on free atoms' orbitals, made orthogonal by Löwdin's method, so counts and shares are approximate.", "States within 0.3 eV of the valence-band top: 64% O 2p, 29% N 2p and 7% in other orbitals. The highest filled state itself is 49% O 2p, 38% N 2p and 13% in other orbitals.", "States within 0.3 eV of the conduction-band bottom: 69% N 2p, 18% O 2p and 13% in other orbitals. The lowest empty state itself is 66% N 2p, 19% O 2p and 15% in other orbitals.", "The analysis covers only N 2p and O 2p, so any other shell, such as the s of K, counts among the other orbitals, however large its part."]}], "notes_on_the_results": {"notes": ["The highest energy at which K 3p holds most of the states is −12.67 eV, and the next band begins 2.85 eV above that.", "The remaining notes are on the crystal's structure and ground state.", "The crystal lies 22 meV per atom above another structure of this formula, one built by analogy with a form of NaNO, in space group P2_1/c."]}, "run_times": {"this_property": ["Our DFT code, r²SCAN single point with density of states (6 atoms, 294 k-points, 3,328-point k-mesh for the density of states): 9 s on 16 vCPUs (AMD EPYC)."]}}